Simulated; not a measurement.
{"formula": "Cs3BiU2S9", "space_group": "P-3m1", "property": "Bader charges", "method": {"name": "r²SCAN+rVV10, with Bader's analysis of the density", "program": "our DFT code", "known_error": "In our tests on over 100 crystals, our DFT code's and VASP's mean charges of an element differed by 0.01 e in the median, and by about 0.3 e at most, in perchlorates, where our DFT code's match a calculation with all the electrons."}, "notes": ["A Bader charge is not an oxidation state: in a salt it's usually smaller, and in an alloy it also counts how the atoms share the space.", "Our own script averages the atoms' charges, and gives any maximum of the density on a bond between two like atoms of a non-metal or metalloid to those atoms.", "The values leave out spin–orbit coupling.", "The remaining notes are on the crystal's structure and ground state.", "The ground state's two gaps alone don't show whether spin–orbit coupling has inverted the bands.", "Without spin–orbit coupling, the gap in r²SCAN+rVV10 of a compound of Pb, Bi or Po can be far wider than the real one, as it is in PbTe and Bi₂Te₃.", "With spin–orbit coupling a gap in r²SCAN+rVV10 is usually too narrow, unless the bands are inverted, so it needn't be nearer the real one than the gap without."], "values": {"mean_charges_e": {"Cs": 0.82, "Bi": 1.46, "U": 2.16, "S": -0.92}, "mean_basin_volumes_Å3": {"Cs": 34.9, "Bi": 21.1, "U": 17.5, "S": 30.0}}, "structure": {"cell": {"a": 7.39, "c": 9.107}, "sites": [["Cs", "1a", 0, 0, 0], ["Cs", "2d", "1/3", "2/3", 0.3374], ["Bi", "1b", 0, 0, 0.5], ["U", "2d", "1/3", "2/3", 0.8349], ["S", "3e", 0.5, 0, 0], ["S", "6i", 0.1732, 0.8268, 0.6807]], "relaxed_in": "r²SCAN+rVV10", "starting_structure": "a calculated one from the Alexandria database"}, "ground_state": {"method": "r²SCAN+rVV10", "program": "our DFT code", "energy_above_hull_meV_per_atom": 38, "magnetic_order": "none"}, "run_times": {"this_property": ["Our DFT code, r²SCAN+rVV10 single point with Bader charges (15 atoms, 100 k-points): 53 s on 4 vCPUs (Intel Xeon)."]}}